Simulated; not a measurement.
{"property": "migration barrier of a dopant or an impurity", "host": "MgO", "host_structure": "rock-salt", "guest": "Fe", "defect": "interstitial Fe", "charge": 2, "unpaired_electrons": 4, "choice_of_charge": "A rough first look in r²SCAN tried the charges +3, +2, +1 and 0. This one was taken as the lowest of those over part of the gap. It needn't be the stable one at a given Fermi level.", "definition": "The highest point of the lowest path that was found on which the guest can travel without end in at least one direction, counted from the defect's lowest form (a form is a relaxed local minimum), at a fixed charge and spin. As for diffusion in equilibrium, the path needn't pass through that form, though a guest that starts there has to get out of it first. The guest may take a host atom's site while that atom stays beside it (within 3.3 Å for the lowest form, unless the path has a lower one, and about 4.7 Å on the way, or 0.3 Å more in the larger cell). It leaves out the energy to form the defect, and any trapping at others.", "method": "Plane-wave PAW DFT in our DFT code, on the host's r²SCAN lattice, with the supercell fixed and all atoms free. Forms were relaxed from many starts and joined by climbing-image elastic bands, in r²SCAN at 420 eV, in 128 sites with one mean-value k-point. The search then went on from its low forms and hops in 250 sites with the Γ point. In all it took 99 relaxations and 58 bands in r²SCAN. r²SCAN's barrier is from single points on the deciding structures, at 520 eV with one mean-value k-point. HSE06's adds to each of those the change from r²SCAN to HSE06 in the 128-site cell, where both relaxed the forms and the bands. HSE06 had no search of its own. The number of unpaired electrons was held, and a path on which it changes could be lower. A charged cell has a uniform background, and no correction, which would nearly cancel in a barrier. There is no zero-point, thermal, spin–orbit or added dispersion term.", "known_errors": "Against measured barriers of interstitials, r²SCAN missed 13 in covalent semiconductors, mostly silicon, by 0.11 eV on average (at worst 0.75 too low); 5 of H, Li and He in TiO₂, SnO₂ and In₂O₃ by 0.42 eV on average (at worst 1.15 too low); and 10 loosely measured ones, most in nitrides, by 0.43 eV on average (at worst 1.15 too low). HSE06 did about as well. None was of a halogen or in HfO₂, ZrO₂ or Al₂O₃, and a measured barrier can include trapping or be along a harder direction. The search can miss a lower form or path. A second one, with other random starts and twice the effort, moved 3 of 97 barriers by over 0.1 eV. VASP, on the same structures, came within 0.02 eV of 18 r²SCAN barriers of closed-shell defects in hosts with a gap, on average, and 0.11 at worst.", "migration_barrier_eV": {"r2SCAN": 0.26, "HSE06": 0.24}, "r2SCAN_barrier_is_for_travel": "in all three dimensions", "directions": {"about": "These are r²SCAN's as relaxed, and those by extent count from form A. Directions and planes are in the conventional cell, and stand for their equivalents, which together may span more dimensions than one path does. All but the lowest had a lighter search, and so are upper bounds.", "r2SCAN_barriers_by_extent_of_travel_eV": {"in all three dimensions": 0.26}}, "path": {"about": "Structures and energies here are r²SCAN's as relaxed, before the final single points, and energies count from form A. A letter stands for all of a form's copies by symmetry, and a hop may be taken either way. Up to five of the lowest forms are listed, with those on the path. Other atoms than those named may lie well off their sites.", "forms": {"A": {"r2SCAN_energy_eV": 0.0, "is": "Fe between the sites. Nearest to the guest are 2 O at 1.78 Å, 2 O at 2.13 Å and 2 Mg at 2.19 Å."}, "B": {"r2SCAN_energy_eV": 0.1, "is": "Fe 0.8 Å from a site of Mg, with a displaced Mg atom 2.2 Å from it. Nearest to the guest are 3 O at 1.85 Å and 1 Mg at 2.24 Å."}}, "hops": [{"hop": 1, "between": ["A", "B"], "largest_moves": "Mg by 0.8 Å and Fe by 0.8 Å", "r2SCAN_energies_along_it_eV": [0.0, 0.12, 0.26, 0.17, 0.1], "is_the_highest": true}, {"hop": 2, "between": ["A", "A"], "largest_moves": "Fe by 0.8 Å", "r2SCAN_energies_along_it_eV": [0.0, 0.02, 0.05, 0.02, 0.0]}], "a_sequence_of_hops_that_repeats": [1, 1, 2], "at_the_highest_saddle": "Nearest to the guest are 3 O at 1.80 to 1.96 Å and 1 Mg at 2.23 Å."}, "r2SCAN_as_relaxed_by_sites_in_the_supercell_eV": {"128": 0.26, "250": 0.26, "128, for the larger cell's form and saddle": 0.26}, "structures": {"about": "The cells are the host's r²SCAN ones. The atoms are those within 4.5 Å of the guest, in Å from it, as r²SCAN relaxed them. The saddle needn't lie beside the lowest form.", "space_group": "Fm-3m (225)", "conventional_cell_ang": [[4.204, 0.0, 0.0], [0.0, 4.204, 0.0], [0.0, 0.0, 4.204]], "supercell_ang": [[0.0, 10.511, 10.511], [10.511, 0.0, 10.511], [10.511, 10.511, 0.0]], "lowest_form": ["Fe 0.00 0.00 0.00", "O 0.39 1.23 -1.23", "O 0.39 -1.23 1.23", "O -1.57 -1.02 -1.02", "O -1.57 1.02 1.02", "Mg 0.51 -1.50 -1.50", "Mg 0.51 1.50 1.50", "Mg -1.84 1.18 -1.18", "Mg -1.84 -1.18 1.18", "O 2.40 -1.06 -1.06", "O 2.40 1.06 1.07", "Mg 2.49 1.08 -1.08", "Mg 2.49 -1.08 1.08", "Mg 0.39 1.09 -3.25", "Mg 0.39 -3.26 1.09", "Mg 0.39 3.26 -1.08", "Mg 0.39 -1.09 3.26", "O 0.39 -1.07 -3.31", "O 0.39 -3.31 -1.07", "O 0.39 3.31 1.07", "O 0.39 1.07 3.31", "O -1.73 1.06 -3.18", "O -1.73 -3.18 1.06", "O -1.73 3.18 -1.06", "O -1.73 -1.06 3.19", "Mg -1.73 -1.05 -3.22", "Mg -1.73 -3.22 -1.04", "Mg -1.73 3.22 1.05", "Mg -1.73 1.05 3.22", "O -3.81 1.05 -1.05", "O -3.81 -1.05 1.05", "Mg -3.84 -1.05 -1.05", "Mg -3.84 1.05 1.05", "O 2.48 1.05 -3.17", "O 2.48 -3.17 1.05", "O 2.48 3.18 -1.05", "O 2.48 -1.05 3.18", "Mg 2.53 -1.04 -3.24", "Mg 2.53 -3.24 -1.04", "Mg 2.53 3.24 1.04", "Mg 2.53 1.04 3.24"], "highest_saddle": ["Fe 0.00 0.00 0.00", "O -1.53 0.41 -0.85", "O 0.85 0.41 1.53", "O 0.71 -1.68 -0.71", "Mg 1.43 0.94 -1.43", "Mg -1.62 0.44 1.62", "O -1.33 -1.64 1.33", "Mg 0.82 -1.84 1.50", "Mg -1.50 -1.84 -0.82", "O 0.72 2.53 -0.72", "Mg -1.40 2.53 -0.76", "Mg 0.76 2.53 1.40", "O -1.37 2.45 1.37", "O 0.72 0.39 -3.03", "O 3.03 0.39 -0.72", "Mg -1.39 0.40 -2.92", "Mg 2.92 0.40 1.39", "Mg 2.89 -1.70 -0.73", "Mg 0.73 -1.70 -2.89", "O -1.37 -1.71 -2.85", "O 2.85 -1.71 1.37", "Mg -3.55 0.40 -0.77", "Mg 0.77 0.40 3.55", "O -3.53 0.40 1.38", "O -1.38 0.40 3.53", "O -3.49 -1.72 -0.75", "O 0.75 -1.72 3.49", "Mg 0.75 -3.83 -0.74", "O 2.87 2.51 1.36", "O -1.36 2.51 -2.87", "Mg 0.66 2.63 -3.02", "Mg 3.02 2.63 -0.66", "O -1.37 -3.82 -0.74", "O 0.74 -3.82 1.37", "Mg -3.51 -1.72 1.36", "Mg -1.36 -1.72 3.51", "Mg -1.36 -3.83 1.36", "Mg 3.06 0.32 -3.06", "O -3.48 2.50 -0.74", "O 0.74 2.50 3.48", "O 2.85 -1.68 -2.85"]}, "warnings_in_any_run_including_those_set_aside": {"cutoff_below_recommended": "The cutoff of 420 eV is below the recommended 500 eV.", "changed_orbitals": "An atom's p, d or f electrons moved to other orbitals or atoms between two SCF runs.", "changed_spin": "The magnetic moment of an atom or the cell changed by 0.3 Bohr magnetons between two SCF runs.", "neb_electronic_states": "The barrier may be based on energies from two different electronic states.", "neb_end_point": "The last end point is at least 0.083 eV higher than another geometry on the same side of the energy maximum, so the barrier from this end point is underestimated."}, "run_times": ["a first look at one charge, with several r²SCAN relaxations side by side, in our DFT code (129 atoms): 561 s on 16 vCPUs (AMD EPYC).", "a stretch of the search, which is many r²SCAN relaxations and elastic bands, in our DFT code, 5 runs (129 to 251 atoms): 2,934 to 6,796 s each on 16 vCPUs (AMD EPYC, Intel Xeon).", "r²SCAN single point, in our DFT code, 4 runs (129 atoms): 26 to 105 s each on 16 vCPUs (AMD EPYC).", "r²SCAN single point, at the higher cutoff and on the finer mesh, in our DFT code, 4 runs (251 atoms): 126 to 156 s each on 16 vCPUs (AMD EPYC).", "relaxations in r²SCAN and then in HSE06, in our DFT code, 2 runs (129 atoms): 291 to 329 s each on 16 vCPUs (AMD EPYC).", "elastic bands in r²SCAN and then in HSE06, with their ends' relaxations, in our DFT code, 2 runs (129 atoms): 1,074 to 1,681 s each on 16 vCPUs (AMD EPYC).", "HSE06 single point, in our DFT code (129 atoms): 211 s on 16 vCPUs (AMD EPYC)."]}